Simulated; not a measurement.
{"formula": "InAlW2O8", "space_group": "P-3m1", "property": "surface energy and band edges", "of": {"face": "(1 0 -1 2)", "termination": "half a plane of O, with half a plane of O at 0.66 Å and WO2 at 1.35 Å beneath it as cut"}, "method": {"name": "r²SCAN+U (U = 3 eV on W) on a slab", "program": "dft"}, "notes": ["The cut isn't flat, but goes round some atoms.", "The cut breaks 11.8 In–O (2.94 to 3.23 Å) and 3.0 Al–O (1.89 Å) bonds per nm², for the two new faces together.", "With a U, the d or f electrons at a face may have several states, and no other was sought.", "The slab is bare and stoichiometric. A learned potential (PET-OMat) chose its cut and starting positions, from which r²SCAN+U relaxed it, with its middle held.", "The values leave out spin–orbit coupling.", "The remaining notes are on the crystal's structure and ground state.", "In our tests on oxides, the gap in r²SCAN with a U missed measured ones by 0.5 eV on average, and was about as often too wide as too narrow."], "caution": "Some of these results are doubtful; see the notes after them.", "values": {"surface_energy_J_per_m2": null, "ionisation_energy_eV": null, "electron_affinity_eV": null}, "structure": {"cell": {"a": 5.589, "c": 7.242}, "sites": [["In", "1a", 0, 0, 0], ["Al", "1b", 0, 0, 0.5], ["W", "2d", "1/3", "2/3", 0.2703], ["O", "2d", "1/3", "2/3", 0.0298], ["O", "6i", 0.1578, 0.8422, 0.3471]], "relaxed_in": "r²SCAN+U (U = 3 eV on W)", "starting_structure": "a calculated one from the Open Quantum Materials Database", "slab": {"atoms": 72, "thickness_A": 17.4, "surface_cell": {"a": 5.59, "b": 12.09, "gamma": 90.0}}}, "ground_state": {"method": "r²SCAN+U", "program": "dft", "energy_above_hull_meV_per_atom": 119, "magnetic_order": "none"}, "notes_on_the_results": {"notes": ["More than 3.5 Å below the face, neighbouring atoms move 0.5 Å against each other as the slab relaxes, so it may no longer be a piece of this crystal. So its figures are unreliable, and none is given as a value."], "on_the_method": {"known_error": "None applies, since it gives no value."}}, "run_times": {"this_property": ["The learned potential PET-OMat, first guess at the structure, which DFT may not use (12 atoms): 10 s on 4 vCPUs (Intel Xeon).", "The learned potential PET-OMat, screening and relaxations of candidate slabs, 3 runs (at most 128 atoms): from 3.2 min (1 face) to 8.8 min (13 faces) on 16 vCPUs, summing to 15 min.", "r²SCAN+U relaxation in a fixed cell, 5 runs (cell with vacuum): from 19 s (48 atoms, 6 k-points, 6 steps) to 38 s (36 atoms, 9 k-points, 13 steps) on 16 vCPUs, summing to 2.5 min.", "r²SCAN+U single point, 6 runs (cell with vacuum): from 7 s (48 atoms, 6 k-points) to 57 s (72 atoms, 8 k-points) on 16 vCPUs, summing to 2.3 min.", "r²SCAN+U single point, 3 runs: from 23 s (12 atoms, 60 k-points) to 48 s (24 atoms, 48 k-points) on 4 vCPUs (Intel Xeon), summing to 97 s.", "r²SCAN+U single point with band energies, 2 runs (72 atoms, bands at 18 k-points, cell with vacuum): 73 s (12 k-points) and 91 s (8 k-points) on 16 vCPUs (Intel Xeon).", "r²SCAN+U single point with band energies (12 atoms, 36 k-points, bands at 1 k-point): 11 s on 4 vCPUs (Intel Xeon).", "HSE06 single point with band energies (12 atoms, 36 k-points, bands at 3 k-points): 15 s on 16 vCPUs (AMD EPYC).", "HSE06 single point (48 atoms, 6 k-points, cell with vacuum): 42 s on 16 vCPUs (AMD EPYC).", "Together these used 6.5 vCPU-hours.", "These runs were for 3 cuts of its faces together."]}}